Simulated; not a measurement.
{"material": "amorphous Hf₅₆La₂₃Al₂₁ oxide", "family": "amorphous high-κ oxides", "design": {"base": "Hf", "second": "La", "second_percent": 23, "third": "Al", "third_percent": 21, "fourth": null, "fourth_percent": 0, "nitrogen": 0}, "nominal_atomic_percent": {"Al": 7.55, "Hf": 20.14, "La": 8.27, "O": 64.03}, "method": "One cell of this glass, which learned potentials quenched from the melt and DFT then relaxed. One cell's values scatter about the glass's. Springs kept the hot anions from pairing. So fast a quench leaves more disorder than a real glass has, and the composition may really crystallise or unmix. VASP then calculated the cells in r²SCAN+rVV10 at one k-point, without spin. A learned potential proposes how the ions follow a strain or a field, and directions in which it slides are pinned. That can leave one cell's modulus a fifth too high. The moduli are Voigt's averages, an upper bound. Neighbours are counted within 1.32 times the cation's usual distance to its three nearest anions, and their means are over the cations. The mean bond length averages each kind of bond's median. The formation energy is from the elements' crystals and molecules, with no correction. The electrons' responses are plain r²SCAN's. The spectrum is of independent electrons on a finer mesh, with the empty bands raised by HSE06's shift. Tauc's line is fitted where α is 30,000 to 200,000 per cm, and no gap is given where it ends well below the cells' lowest transitions. The index is at 633 nm, from ε∞ in a finite field, with that spectrum's dispersion.", "check_against_measurements": {"summary": "Against measurements on dense films and bulk glasses of oxides and oxynitrides, this method's mean error, and its root-mean-square error in a change, were: density 1% low and 5% (45 cases); Young's modulus 18% low and 21% (29 cases); index 1% high and 3% (34 cases); dielectric constant κ 3% low and 37% (76 cases); Tauc gap 13% low and 23% (31 cases, and 1 with no value). Over amorphous materials of all sorts, they were 1% high and 2% for 50 bond lengths, and 1% high and 13% for 53 coordination numbers. No formation energy or thermal conductivity was compared.", "properties": {"density": {"bar": "met", "least_change_taken_as_resolved": "12%"}, "Young's modulus": {"bar": "missed, with an error in a change of 21% (23% among films), against a bar of 11% and 64% for predicting no change", "least_change_taken_as_resolved": "26%"}, "refractive index": {"bar": "missed, with an error in a change of 4.1% among films, against a bar of 3.5% and 19% for predicting no change", "least_change_taken_as_resolved": "7%"}, "dielectric constant κ": {"bar": "missed, with an error in a change of 37% (45% among films), against a bar of 15% and 90% for predicting no change", "least_change_taken_as_resolved": "57%"}, "Tauc gap": {"bar": "missed, with an error in a change of 23%, against a bar of 9% and 39% for predicting no change", "least_change_taken_as_resolved": "26%"}, "mean bond length": {"bar": "missed, with an error in a change of 2.7% among films, against a bar of 2% and 22% for predicting no change", "least_change_taken_as_resolved": "4%"}, "mean coordination number": {"bar": "missed, with an error in a change of 13% (15% among films), against a bar of 10% and 69% for predicting no change", "least_change_taken_as_resolved": "17%"}}}, "atoms_in_the_cell": {"Al": 8, "Hf": 20, "La": 8, "O": 64}, "density_g_per_cm3": 7.654, "youngs_modulus_gpa": 143.746, "mean_coordination": 6.167, "mean_bond_length_angstrom": 2.152, "formation_energy_ev_per_atom": -3.675, "bulk_modulus_gpa": 124.65, "shear_modulus_gpa": 54.957, "failures": [], "structure_from_the_learned_potential": {"cubic_cell_side_angstrom": 10.885, "positions_angstrom": {"Al": [[5.144, 0.99, 2.894], [1.865, 10.432, 6.418], [2.118, 6.397, 4.333], [9.287, 5.254, 6.071], [0.839, 1.222, 10.197], [10.571, 5.491, 2.956], [9.451, 1.16, 4.615], [3.762, 4.017, 8.884]], "Hf": [[2.219, 4.329, 0.632], [8.863, 5.351, 0.402], [10.827, 3.992, 8.976], [5.414, 4.87, 6.078], [0.62, 7.7, 1.359], [2.253, 6.326, 7.852], [5.43, 3.648, 0.585], [4.482, 1.571, 6.289], [6.941, 9.819, 4.038], [2.877, 9.007, 9.48], [5.909, 9.713, 0.922], [3.686, 3.528, 3.407], [10.877, 2.39, 1.905], [4.232, 1.094, 9.7], [8.183, 1.7, 10.387], [9.96, 0.438, 7.899], [6.759, 10.206, 8.402], [7.145, 7.56, 6.442], [5.851, 6.727, 9.494], [7.966, 2.759, 6.692]], "La": [[9.708, 7.764, 8.933], [9.229, 10.113, 1.46], [4.019, 8.673, 5.429], [10.394, 8.621, 4.873], [1.217, 3.111, 5.777], [5.448, 6.838, 2.664], [7.581, 3.754, 3.338], [2.329, 10.474, 2.467]], "O": [[3.633, 2.855, 10.706], [10.093, 4.812, 4.587], [1.921, 9.717, 4.796], [1.283, 7.825, 8.807], [7.377, 8.803, 2.089], [7.012, 4.756, 1.224], [9.37, 4.04, 7.404], [2.469, 1.159, 6.176], [3.973, 4.782, 1.629], [6.717, 8.238, 8.431], [2.24, 8.633, 0.568], [9.841, 1.609, 6.271], [2.204, 4.781, 9.471], [2.221, 7.022, 5.99], [8.696, 9.747, 7.84], [9.191, 6.901, 6.664], [0.814, 4.924, 7.334], [0.244, 10.053, 6.916], [0.724, 0.689, 1.088], [8.946, 3.52, 10.073], [9.989, 0.542, 9.952], [7.367, 10.476, 10.445], [9.77, 4.106, 2.062], [5.102, 4.824, 9.812], [6.383, 9.455, 6.193], [0.571, 6.898, 3.664], [10.848, 1.804, 3.813], [3.0, 9.621, 7.475], [7.943, 2.05, 4.784], [6.014, 2.981, 6.801], [9.576, 6.578, 1.873], [7.975, 8.102, 4.642], [2.343, 0.269, 9.804], [0.215, 9.215, 2.597], [10.258, 8.536, 0.084], [7.822, 6.542, 10.128], [1.111, 5.691, 1.524], [5.459, 0.582, 4.741], [6.155, 2.049, 10.432], [6.399, 5.923, 7.592], [8.941, 1.677, 1.364], [4.835, 9.946, 9.835], [4.422, 0.191, 1.319], [9.012, 10.468, 4.096], [5.134, 9.158, 3.292], [3.461, 1.518, 3.406], [0.681, 3.004, 10.78], [5.515, 2.692, 2.407], [8.005, 1.353, 8.244], [3.914, 3.305, 5.439], [0.485, 2.006, 8.454], [3.38, 7.223, 3.512], [5.555, 6.879, 5.392], [5.45, 7.745, 0.417], [1.87, 3.144, 2.204], [10.415, 5.685, 9.977], [7.63, 4.652, 5.612], [6.735, 0.267, 2.432], [5.422, 4.729, 3.978], [5.309, 0.594, 7.908], [3.879, 7.325, 8.898], [3.703, 2.406, 8.218], [2.152, 4.664, 4.257], [3.814, 5.036, 7.393]]}}, "structure_relaxed_by_dft": {"cubic_cell_side_angstrom": 10.87, "positions_angstrom": {"Al": [[5.15, 0.984, 2.889], [1.859, 10.419, 6.425], [2.104, 6.384, 4.335], [9.288, 5.242, 6.074], [0.835, 1.212, 10.175], [10.565, 5.479, 2.946], [9.43, 1.166, 4.596], [3.766, 4.023, 8.884]], "Hf": [[2.218, 4.32, 0.631], [8.863, 5.335, 0.387], [10.804, 3.983, 8.962], [5.397, 4.863, 6.074], [0.624, 7.689, 1.364], [2.254, 6.319, 7.856], [5.432, 3.638, 0.59], [4.468, 1.575, 6.268], [6.93, 9.811, 4.043], [2.881, 8.993, 9.474], [5.902, 9.705, 0.91], [3.681, 3.521, 3.4], [10.864, 2.379, 1.891], [4.229, 1.109, 9.672], [8.166, 1.686, 10.367], [9.939, 0.443, 7.882], [6.733, 10.189, 8.377], [7.137, 7.539, 6.44], [5.855, 6.712, 9.483], [7.944, 2.754, 6.67]], "La": [[9.685, 7.77, 8.931], [9.207, 10.092, 1.466], [4.012, 8.663, 5.421], [10.377, 8.609, 4.889], [1.207, 3.104, 5.775], [5.418, 6.84, 2.654], [7.594, 3.791, 3.342], [2.329, 10.456, 2.467]], "O": [[3.628, 2.864, 10.679], [10.051, 4.787, 4.563], [1.92, 9.723, 4.794], [1.288, 7.826, 8.808], [7.35, 8.775, 2.096], [7.005, 4.757, 1.22], [9.354, 4.023, 7.399], [2.45, 1.163, 6.193], [3.975, 4.774, 1.621], [6.711, 8.219, 8.421], [2.247, 8.629, 0.58], [9.818, 1.608, 6.249], [2.213, 4.791, 9.462], [2.22, 7.009, 5.988], [8.677, 9.731, 7.812], [9.194, 6.892, 6.653], [0.803, 4.922, 7.319], [0.24, 10.027, 6.918], [0.716, 0.675, 1.08], [8.937, 3.512, 10.056], [9.972, 0.542, 9.936], [7.374, 10.46, 10.437], [9.764, 4.099, 2.038], [5.115, 4.811, 9.799], [6.37, 9.441, 6.193], [0.553, 6.883, 3.684], [10.838, 1.791, 3.799], [3.008, 9.61, 7.469], [7.921, 2.049, 4.754], [5.997, 2.973, 6.775], [9.572, 6.565, 1.86], [7.947, 8.079, 4.635], [2.341, 0.271, 9.787], [0.216, 9.192, 2.607], [10.253, 8.534, 0.09], [7.831, 6.544, 10.105], [1.114, 5.676, 1.547], [5.473, 0.58, 4.736], [6.14, 2.033, 10.414], [6.4, 5.901, 7.59], [8.928, 1.675, 1.359], [4.851, 9.947, 9.809], [4.417, 0.196, 1.312], [8.988, 10.449, 4.102], [5.1, 9.166, 3.293], [3.473, 1.507, 3.428], [0.688, 2.993, 10.762], [5.515, 2.684, 2.407], [7.994, 1.352, 8.228], [3.892, 3.314, 5.433], [0.476, 2.006, 8.435], [3.347, 7.223, 3.495], [5.537, 6.866, 5.397], [5.441, 7.732, 0.41], [1.883, 3.12, 2.195], [10.425, 5.68, 9.972], [7.621, 4.656, 5.619], [6.728, 0.25, 2.414], [5.412, 4.721, 3.973], [5.294, 0.597, 7.873], [3.89, 7.319, 8.884], [3.716, 2.424, 8.197], [2.128, 4.654, 4.241], [3.812, 5.034, 7.39]]}}, "run_times": ["melt and quench on the learned potential PET-MAD-S 1.6 (with VASP's single points, to correct its pressure), 3 runs (100 atoms): 8,750 to 9,030 s each on 4 vCPUs (AMD EPYC).", "r²SCAN+rVV10 relaxation in VASP, 6 runs (100 to 103 atoms): 333 to 3,540 s each on 16 vCPUs (AMD EPYC, Intel Xeon).", "r²SCAN response to a field in VASP, 4 runs (100 to 103 atoms): 1,592 to 2,591 s each on 16 vCPUs (AMD EPYC, Intel Xeon).", "r²SCAN+rVV10 force constants in VASP, 4 runs (100 to 103 atoms): 709 to 1,280 s each on 16 vCPUs (AMD EPYC).", "r²SCAN+rVV10 elastic constants in VASP, 6 runs (100 to 103 atoms): 1,208 to 3,280 s each on 16 vCPUs (AMD EPYC, Intel Xeon).", "HSE06 levels in VASP, 4 runs (100 to 103 atoms): 265 to 635 s each on 16 vCPUs (AMD EPYC).", "r²SCAN optical spectrum in VASP, 4 runs (100 to 103 atoms): 612 to 1,299 s each on 16 vCPUs (AMD EPYC, Intel Xeon).", "melt and quench on the learned potential PET-MAD-S 1.6, 3 runs (100 to 103 atoms): 3,696 to 5,430 s each on 4 vCPUs (Intel Xeon)."]}